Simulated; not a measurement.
{"formula": "Na3Ce2PuS6", "space_group": "C2/m", "property": "effective masses", "method": {"name": "r²SCAN without spin–orbit coupling or phonons, as the bare bands' conductivity masses, averaged over each edge's carriers at 300 K", "program": "The DFT code and BoltzTraP2 26.3.1"}, "notes": ["A carrier's mass is the harmonic mean over directions.", "The distance to the next band is the least at one k-point, among the states within 0.1 eV of the edge.", "The moments are held in their order, which a real crystal may have lost at 300 K. Another order, even of nearly the same energy, can halve or double a heavy mass.", "Values are capped at 50 mₑ. A heavier mass is only rough, and the interpolation's noise can make it far too light.", "In reality an actinide's 5f bands are much changed by spin–orbit coupling and by correlation, which are left out, so the figures for any edge that is made of them are only a rough guide.", "The remaining notes are on the crystal's structure and ground state.", "r²SCAN leaves the 4f electron of trivalent Ce at the Fermi level, which can make an insulator a metal. A partly filled 4f shell has several states in r²SCAN, and a calculation can end in one that is up to 0.1 eV per atom above the lowest.", "A partly filled 5f shell has several states in r²SCAN, and a calculation can end in one that is up to 0.1 eV per atom above the lowest, with another gap and another ranking of the magnetic orders.", "r²SCAN puts the filled 5f levels of plutonium too high and the empty ones too low, so the real gap may be much wider than r²SCAN's.", "r²SCAN can choose the wrong magnetic order, or give one to a crystal that really has none."], "caution": "Some of these results are doubtful; see the notes after them.", "values": {"electron_mass_mₑ": 41, "electron_masses_by_direction_mₑ": {"along b": 21, "along a": "over 50", "normal to the ab plane": "over 50"}, "electron_density_of_states_mass_mₑ": 15, "effective_density_of_conduction_states_at_300_K_per_cm3": 1.5e+21, "distance_to_the_next_conduction_band_of_its_spin_eV": 0.02, "hole_mass_mₑ": "over 50", "hole_masses_by_direction_mₑ": {"at 16° from a": "over 50", "at 16° from the normal to the ab plane": "over 50", "along b": "over 50"}, "hole_density_of_states_mass_mₑ": 26, "effective_density_of_valence_states_at_300_K_per_cm3": 3.3e+21, "distance_to_the_next_valence_band_of_its_spin_eV": 0.02}, "structure": {"cell": {"a": 7.188, "b": 12.417, "c": 7.023, "beta": 109.87}, "sites": [["Na", "2a", 0, 0, 0], ["Na", "4g", 0, 0.3336, 0], ["Ce", "4h", 0, 0.1666, 0.5], ["Pu", "2d", 0, 0.5, 0.5], ["S", "4i", 0.2484, 0, 0.7333], ["S", "8j", 0.2424, 0.3357, 0.7338]], "relaxed_in": "r²SCAN", "starting_structure": "a calculated one from the Alexandria database"}, "ground_state": {"method": "r²SCAN", "program": "dft", "energy_above_hull_meV_per_atom": 0, "magnetic_order": "antiferromagnetic"}, "notes_on_the_results": {"notes": ["Electrons: 20.9 mₑ along b, 57 along a and 120 normal to the ab plane, with a harmonic mean of 40.8. Their density-of-states mass, with all bands and valleys, is 15.4 mₑ. At the edge's own wavevector, the next band of its spin lies 0.13 eV higher. Among the states within 0.1 eV of the edge, that vertical distance falls to about 0.02 eV.", "Holes: 280 mₑ at 16° from a, 560 at 16° from the normal to the ab plane and 5400 along b, with a harmonic mean of 550. Their density-of-states mass, with all bands and valleys, is 25.7 mₑ. At the edge's own wavevector, the next band of its spin lies 0.03 eV lower. Among the states within 0.1 eV of the edge, that vertical distance falls to about 0.02 eV.", "The gap of these bands, 0.42 eV, is well under HSE06's, 2.81, so their edges may be other states than the real ones, or have other shapes.", "The conduction band may be cerium's 4f, which r²SCAN misplaces.", "The magnetic cell is twice as large as the crystal's primitive cell. That folds the bands, so the next band can be the same one, brought from another wavevector.", "The remaining notes are on the crystal's structure and ground state.", "The ground state's moments on plutonium are the spins alone, without the orbital moments that spin–orbit coupling brings. The real moments on plutonium, and their order, may be quite different, or they may vanish."], "on_the_method": {"known_error": "We have no test on magnets or on bands as narrow as its electrons' and holes', whose masses depend strongly on the functional, and whose real carriers often hop as small polarons."}}, "run_times": {"this_property": ["r²SCAN single point with band energies, 5 runs (24 atoms, 90 k-points, spin-polarised): from 72 s (bands at 38 k-points) to 11 min (bands at 320 k-points) on 16 vCPUs, summing to 24 min.", "BoltzTraP2, band interpolation and Boltzmann transport (24 atoms, 8 bands, 70 irreducible k-points): 2 s on 4 vCPUs (AMD EPYC).", "Together these used 6.3 vCPU-hours."]}}